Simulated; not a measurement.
{"formula": "Sr4N2Se", "space_group": "Cmcm", "property": "relaxed structure and formation energy", "method": {"name": "r²SCAN", "program": "dft", "known_error": "On compounds other than oxides and halides in our tests, it missed measured formation enthalpies by 0.06 eV per atom and volumes by 1.6% on average. Its competing phases and elements may have used one too. Put on one zero, their energies agreed within 0.13 meV per atom in nine of ten, but about one magnetic run in fifty ended in another state."}, "notes": ["A learned potential took the relaxation's first steps, and DFT finished it. No distortion of lower symmetry was looked for, except any that an order of spins or orbitals brings, so the crystal may be unstable against one.", "The hull is built from a list of measured and predicted phases of these elements, in the same method. Most of those were relaxed by a learned potential and then loosely by DFT, which in a few left the potential's cell as it was.", "A label such as Sr1 counts that element's sites, in the structure's order.", "Our list of phases has no other structure of this formula, so none was compared."], "structure": {"cell": {"a": 3.987, "b": 13.074, "c": 12.946}, "sites": [["Sr", "4a", 0, 0, 0], ["Sr", "4c", 0, 0.4362, 0.25], ["Sr", "8f", 0, 0.2652, 0.6028], ["N", "8f", 0, 0.3616, 0.0676], ["Se", "4c", 0, 0.1082, 0.25]], "relaxed_in": "r²SCAN", "before_relaxation": {"source": "a calculated one from the Alexandria database", "space_group": "Cmcm", "cell": {"a": 4.001, "b": 13.171, "c": 13.052}, "sites": [["Sr", "4a", 0, 0, 0], ["Sr", "4c", 0, 0.4364, 0.25], ["Sr", "8f", 0, 0.2653, 0.603], ["N", "8f", 0, 0.3616, 0.0674], ["Se", "4c", 0, 0.108, 0.25]]}}, "values": {"formation_energy_eV_per_atom": -1.136, "energy_above_hull_meV_per_atom": 29, "cohesive_energy_eV_per_atom": 3.89, "band_gap_eV": 0.74, "gap_is_direct": false, "least_direct_gap_eV": 1.0, "density_g_per_cm3": 4.5, "volume_Å3_per_atom": 24.1, "magnetic_order": "none", "dimensions_of_bonding": 3, "is_polar": false, "nearest_neighbours_Å": {"Sr–N": 2.54, "Sr–Se": 3.0}, "neighbours": {"Sr1": "4 N at 2.83 Å and 2 Se at 3.53 Å [SrN₄Se₂ octahedron]", "Sr2": "2 N at 2.56 Å (135° apart) and 2 Se at 3.00 Å [SrN₂Se₂, with angles of 83, 107 and 135°]", "Sr3": "3 N (1 at 2.54 and 2 at 2.63 Å) and 2 Se at 3.22 Å [SrN₃Se₂ square pyramid]", "N": "6 Sr at 2.54 to 2.83 Å", "Se": "8 Sr (2 at 3.00, 4 at 3.22 and 2 at 3.53 Å)"}, "shortest_distances_of_other_pairs_Å": {"Sr–Sr": 3.35}, "lowest_mixture_of_other_formulas": [{"formula": "Sr2N", "space_group": "R-3m", "share_of_atoms": 0.429, "formation_energy_eV_per_atom": -0.683, "structure_is_from": "the Materials Project"}, {"formula": "SrN", "space_group": "C2/m", "share_of_atoms": 0.286, "formation_energy_eV_per_atom": -0.679, "structure_is_from": "the Materials Project"}, {"formula": "SrSe", "space_group": "Fm-3m", "share_of_atoms": 0.286, "formation_energy_eV_per_atom": -2.376, "structure_is_from": "the Materials Project"}], "energy_above_that_mixture_meV_per_atom": 29}, "notes_on_the_results": {"notes": ["Through its 4 N and 2 Se, Sr1 shares edges with 12 Sr, and corners with 10 Sr (Sr–N/Se–Sr 133 to 172°). Through its 2 N and 2 Se, Sr2 shares edges with 6 Sr, and corners with 12 Sr (Sr–N/Se–Sr 83 to 173°). Through its 3 N and 2 Se, Sr3 shares edges with 9 Sr, and corners with 11 Sr (Sr–N/Se–Sr 95 to 173°).", "The formation energy is relative to fcc Sr (ferromagnetic in r²SCAN, unlike the real metal; the moments lower that metal by about 8 meV per Sr atom), N₂ molecules and trigonal Se.", "No moments survive from a start with parallel spins.", "The band gap is indirect, from the zone-boundary point k = (0, 1, 0) to Γ. The least direct gap lies at Γ. Here k is in the reciprocal axes of the conventional cell.", "At its size, the gap in r²SCAN is typically 20 to 40% too narrow, by our tests, and can be under half the real one."]}, "run_times": {"relaxation_and_ground_state": ["The learned potential PET-MAD, first guess at the structure, which DFT may not use (14 atoms): 11 s on 4 vCPUs (AMD EPYC).", "r²SCAN single point, 2 runs (14 atoms): 20 s (180 k-points) and 51 s (40 k-points, spin-polarised) on 4 vCPUs (AMD EPYC).", "r²SCAN relaxation (14 atoms, 80 k-points, 4 steps): 9 s on 16 vCPUs (AMD EPYC).", "r²SCAN single point with band energies (14 atoms, 80 k-points, bands at 84 k-points): 11 s on 16 vCPUs (AMD EPYC).", "r²SCAN single point with band energies (14 atoms, 80 k-points, bands at 8 k-points): 17 s on 4 vCPUs (AMD EPYC).", "Together these used 12 vCPU-minutes."]}}